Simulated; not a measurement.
{"title": "Selective deposition: a molecule's loss from a full layer of Si(nBu)(OH)₃ [butyltrihydroxysilane] on bare TiN(100), by H₂ [hydrogen]", "notation": "A star marks what is bound to the surface. Where an atom or a bond is called the face's, it may be the layer's.", "scope": "Only a few sorts of loss were searched, and “the by-product” is whatever leaves the layer. The co-reactant has to react within the layer. Any that splits elsewhere on the metal and diffuses in is left out. No other isomer of what leaves was searched.", "series": [{"series": "Selective deposition: a molecule's loss from a layer of Si(nBu)(OH)₃ [butyltrihydroxysilane] on each surface, by H₂ [hydrogen]", "what_changes": "the surface"}, {"series": "Selective deposition: a molecule's loss from a layer of each inhibitor on bare TiN(100), by H₂ [hydrogen]", "what_changes": "the inhibitor"}, {"series": "Selective deposition: a molecule's loss from a layer of Si(nBu)(OH)₃ [butyltrihydroxysilane] on bare TiN(100), by each co-reactant", "what_changes": "the co-reactant"}], "method": {"slab": "The slab was cut from the bulk crystal, with 4 atomic layers. The lowest 2 are held at the bulk's places. Its pattern was then repeated in a wider cell. It carries a layer of SiC₄H₁₁O₃ from Si(nBu)(OH)₃, held by O–Ti bonds (Si(nBu)(OH)₃ → SiC₄H₁₁O₃* + ½ H₂), with 10 in the cell, or 5.6 per nm². Learned potentials proposed that packing, and it's full by our own criterion. For each sort of loss up to three molecules were tried, from the half that the potential finds better held (or the nearest pairs, for a disulfide), and the easiest is given. A weaker one may go sooner, and the last ones later. For this record DFT relaxed all but the 80 held atoms of the slab's 350 (Ti₈₀Si₁₀C₄₀H₁₁₀N₈₀O₃₀), in a periodic cell of 13.36 by 13.36 Å at 90° (1.78 nm²) that is 30 Å high.", "dft": "Plane-wave PAW DFT, with a cutoff of 540 eV (around which the plane waves fade out), a 2×2 mesh of k-points shifted from Γ by 0.5 and 0.5 of a step, Gaussian smearing of 0.2 eV and a dipole correction. Each gas is one molecule in a box, at the same cutoff. Structures were converged on r²SCAN+rVV10's own forces, to 0.03 eV/Å unless a doubt says otherwise, by our optimiser, in which a learned potential only chooses the next point. Each energy is then a single point with a search for lower electronic states, magnetic ones included. The values in optB88-vdW, rev-vdW-DF2 and RPBE are such single points on r²SCAN+rVV10's structures, and not those methods' own minima or saddles. RPBE has no dispersion term, so can put a state that dispersion binds, as it does a large adsorbed molecule, far too high.", "search_for_poses": "The bound state is the lowest unreacted one that the searches for reactions met, so only places near the reacting sites were tried.", "search_for_reactions": "The sorts of reaction were chosen by rule, from the molecule's groups and the face's sites. Each was searched with the potential PET-MAD (PET-MAD-S 1.6, learned from r²SCAN without spin), with D3(BJ) added, from many docked starts at a few sites of each kind, by climbing from half-made bonds and by driving them. DFT followed the likeliest paths of the likeliest sorts, going by their tops and by how firmly their products are held. A product is its own path's, and a lower one may lie at another site. A saddle has a negative curvature in DFT, and was followed down on both sides. No barrier was searched for between the gas, the bound state and a path's own start. A lower path, or another reaction altogether, may exist.", "warnings": "The optimiser's points go through the program's interface for dynamics, which can warn of a trajectory's energy whenever the search jumps to an unrelated structure. A real change of electronic state at a given structure shows against its single point, and is then listed as a doubt.", "states": "All of these are r²SCAN+rVV10's, unless a key names another method. An atom's number is its place in the cell, and a bonded neighbour is any atom within about 1.3 times the sum of the covalent radii, which at a saddle can be a mere contact. Energies count from the surface before the step, with any arriving gas far away. An imaginary wavenumber is from DFT's curvature along a direction that the optimiser's model gave, so its size is a lower limit. Where a molecule has no bound empty level, its LUMO is a state of its box. The dipole is the whole cell's, and is positive where its positive end is on top. Lists of vibrations hold the other atoms still, and so can give a smaller imaginary one. Positions are those of the molecule and the atoms that hold it, with the vacuum along +z."}, "known_errors": ["This method's transition states missed our check against measurements: r²SCAN+rVV10 put 18 of 19, mostly of small molecules on silicon and metals, lower against the gas than experiments do, and was off by 0.38 eV on average (76% of their mean size, or 3.7 decades in a rate at 250 °C), and rev-vdW-DF2 by 0.30 eV (59%). A second check judged r²SCAN+rVV10's mean errors by pass marks that we fixed beforehand. Its measurements are mostly of small molecules, and its desorptions mostly of weakly bound ones, near 200 K. The 55 free-energy barriers to desorption from metals were 22% off, mostly too high, which passes, but is no better than guessing one value for all (rev-vdW-DF2 was 30% off, mostly too low, and misses). Without Au and Ag r²SCAN+rVV10's error is 32%, which would miss. The 31 on bare oxides and graphite were 18% off, which passes (rev-vdW-DF2 was 29% off, and misses). The 20 prefactors of desorption were 1.5 decades off, mostly too high, which only just passes, but is no better than guessing one value for all. The 16 free-energy barriers to a first reaction on metals were 26% off, mostly too low, which misses (rev-vdW-DF2 was 26% off, mostly too low, and misses). The 14 free-energy barriers to a layer's decomposition on metals were 51% off, mostly too high, which misses, and is no better than guessing one value for all (rev-vdW-DF2 was 50% off, and misses). The worst was four times too high, in a perfect layer that left its fragments no free site, and 3 more layers gave no value. The 10 chances that a precursor reacts at a collision were 4.2 decades off, too high in 8, which misses, and is no better than guessing one value for all (rev-vdW-DF2 was 4.0 decades off, too high in 8, and misses). About half of those references are our estimates from the dose that saturates a face, whereas the calculation is for its best site. The 12 chances that H₂ or CH₄ reacts at a collision with a metal were 1.6 decades off, too high in 12, which passes (rev-vdW-DF2 was 1.0 decades off, too high in 10, and passes). The 43 full layers' densities were 27% off, which misses. On metals the outcome was right for 42 of 43 molecules that react on heating, and 18 of 27 that leave whole, which misses. Another 5 of its slowest cases hadn't ended. No rate was checked for a precursor of Mo, Ru or Hf, on a native oxide, or for any precursor on a layer.", "Outside the rates, energies are electronic ones, extrapolated to no smearing, with no zero-point, thermal or entropy terms and no spin–orbit coupling. They hold for this slab and coverage, and the slab's size wasn't varied for this case.", "The layer is one small, perfect patch, and its neighbours' rearranging adds noise to every energy. A molecule beside a gap, a step or an earlier loss may go much sooner. One that has made further bonds to the face or to its neighbours, which this layer leaves out, may go much later.", "These are calculated steps on ideal slabs, and no forecast of whether or where a film grows, even where the methods agree. A rule that we built on such steps called 22 of 50 published cases of selective deposition rightly (44%), where always saying “no selectivity” gets 25."], "binding": {"value": {"quantity": "adsorption energy, which is negative where it binds. With its sign turned it's the barrier to desorption, if none lies in the way of adsorption", "eV": {"r²SCAN+rVV10": -0.03, "optB88-vdW": -0.07, "rev-vdW-DF2": -0.05, "RPBE": 0.01}, "agreement": "The slab's 3 methods with dispersion agree on the sign, and span 0.04 eV."}, "held_by": "no bond or hydrogen bond, going by distances", "shortest_distances_Å": {"its H to the face's H": 2.63}, "states": {"the surface alone": {"bonded_neighbours_Å": {"H281": "C276 1.09", "H299": "C295 1.09"}, "bader_charges_e": {"H281": -0.02, "H299": -0.01}, "work_function_eV": 3.67, "dipole_e_Å": -1.19}, "the free molecule": {"bonded_neighbours_Å": {"H351": "H352 0.74"}, "bader_charges_e": {"H351": 0.0}, "homo_lumo_gap_eV": {"r²SCAN+rVV10": 10.91}}, "the bound molecule": {"bonded_neighbours_Å": {"H281": "C276 1.09", "H299": "C295 1.09", "H351": "H352 0.74"}, "bader_charges_e": {"H281": -0.02, "H299": -0.01, "H351": 0.0, "sum over the atoms from the gas": 0.0}, "work_function_eV": 3.66, "dipole_e_Å": -1.19}}, "vibrations": {"method": "r²SCAN+rVV10, harmonic, with imaginary wavenumbers written as negative", "moving_atoms": "H2", "zero_point_energy_less_the_reactants_eV": 0.03, "wavenumbers_per_cm": [4411, 145, 119, 94, 85, 13]}, "positions_Å": "C276 9.88 0.36 20.43; H281 9.62 1.35 20.83; C295 7.20 5.79 20.46; H299 7.67 5.24 21.27; H351 8.91 3.19 22.56; H352 8.23 2.96 22.74"}, "reactions": [{"sort": "the group's replacement by the co-reactant", "equation": "C₄H₁₁O₃Si* + H₂ → Si(nBu)(OH)₃ + H*", "reacting_bonds": {"where_the_path's_search_began": "at a Ti atom bonded to five N and one O, for the third molecule that was tried", "bonds_to_form": ["H352–O232"], "bonds_to_break": ["H351–H352"], "pairs_that_the_search_drew_together": ["H351–Ti139"], "bonds_free_to_break_or_stay": ["O232–Ti139", "O235–Ti138"]}, "outcome": "One saddle was found on the path.", "doubts": ["Some of these results are doubtful; see the notes after them."], "values": [{"quantity": "barrier, from the bound molecule to the highest saddle", "eV": {"r²SCAN+rVV10": 2.85, "optB88-vdW": 2.92, "rev-vdW-DF2": 2.86, "RPBE": 3.08}, "agreement": "The slab's 3 methods with dispersion span 0.07 eV, or 2% of r²SCAN+rVV10's value."}, {"quantity": "energy of the highest saddle, from the reactants apart", "eV": {"r²SCAN+rVV10": 2.82, "optB88-vdW": 2.85, "rev-vdW-DF2": 2.82, "RPBE": 3.08}, "agreement": "The slab's 3 methods with dispersion agree on the sign, and span 0.03 eV, or 1% of r²SCAN+rVV10's value. RPBE, without dispersion, has the same sign as r²SCAN+rVV10."}, {"quantity": "reaction energy with all the products on the surface, from the reactants apart", "eV": {"r²SCAN+rVV10": 2.44, "optB88-vdW": 2.46, "rev-vdW-DF2": 2.4, "RPBE": 2.67}, "agreement": "The slab's 3 methods with dispersion agree on the sign, and span 0.06 eV, or 2% of r²SCAN+rVV10's value. RPBE, without dispersion, has the same sign as r²SCAN+rVV10."}, {"quantity": "reaction energy with the by-product in the gas, from the reactants apart", "eV": {"r²SCAN+rVV10": 3.18, "optB88-vdW": 3.02, "rev-vdW-DF2": 2.7, "RPBE": -0.72}, "agreement": "The slab's 3 methods with dispersion agree on the sign, and span 0.48 eV, or 15% of r²SCAN+rVV10's value. RPBE, without dispersion, has the opposite sign to r²SCAN+rVV10."}, {"quantity": "desorption energy of the by-product, which includes the surface's relaxation afterwards, with no barrier searched for", "eV": {"r²SCAN+rVV10": 0.73, "optB88-vdW": 0.57, "rev-vdW-DF2": 0.29, "RPBE": -3.39}, "agreement": "The slab's 3 methods with dispersion agree on the sign, and span 0.44 eV, or 60% of r²SCAN+rVV10's value. RPBE, without dispersion, has the opposite sign to r²SCAN+rVV10."}], "states": [{"state": "the path's start", "is": "a minimum", "energy_eV": 1.53, "lengths_Å": {"H352–O232": 1.88, "H351–H352": 0.73, "H351–Ti139": 3.19, "O232–Ti139": 1.87, "O235–Ti138": 2.1}}, {"state": "the saddle", "is": "a saddle", "energy_eV": 2.82, "lengths_Å": {"H352–O232": 1.02, "H351–H352": 1.23, "H351–Ti139": 1.77, "O232–Ti139": 2.16, "O235–Ti138": 2.14}, "angles_deg": {"H351–H352–O232": 134, "Ti139–O232–H352": 74}, "imaginary_wavenumber_per_cm": 290, "bonded_neighbours_Å": {"Ti138": "N118 2.08, N152 2.10, N143 2.11, N144 2.12, N141 2.12, O235 2.14", "Ti139": "H351 1.77, H352 2.12, N145 2.09, N141 2.14, N142 2.16, N144 2.19, N119 2.24, O232 2.16", "O232": "H352 1.02, Si218 1.62, Ti139 2.16", "O235": "H236 1.01, Si218 1.65, Ti138 2.14", "H351": "Ti139 1.77", "H352": "O232 1.02, Ti139 2.12"}, "bader_charges_e": {"Ti138": 1.96, "Ti139": 1.95, "O232": -1.46, "O235": -1.5, "H351": -0.4, "H352": 0.56}, "work_function_eV": 3.37, "dipole_e_Å": -0.9}, {"state": "the path's end", "is": "a minimum", "energy_eV": 2.44, "lengths_Å": {"H352–O232": 0.98, "H351–H352": 1.99, "H351–Ti139": 1.77, "O232–Ti139": 2.16, "O235–Ti138": 2.13}, "bonded_neighbours_Å": {"Ti138": "N118 2.08, N141 2.11, N152 2.11, N144 2.12, N143 2.12, O235 2.13", "Ti139": "H351 1.77, N145 2.15, N142 2.15, N141 2.15, N119 2.15, N144 2.17, O232 2.16", "O232": "H352 0.98, Si218 1.65, Ti139 2.16", "O235": "H236 1.03, Si218 1.63, Ti138 2.13", "H351": "Ti139 1.77, Ti140 1.78", "H352": "O232 0.98"}, "bader_charges_e": {"Ti138": 1.96, "Ti139": 1.95, "O232": -1.48, "O235": -1.51, "H351": -0.33, "H352": 0.65}, "work_function_eV": 3.22, "dipole_e_Å": -0.75, "other_bonds_since_the_reactants": "Ti140–H351 formed"}, {"state": "the surface after the step", "is": "a minimum", "lengths_Å": {"H351–Ti139": 1.81}, "bonded_neighbours_Å": {"Ti138": "N118 1.98, N152 2.09, N143 2.09, N144 2.10, N141 2.10", "Ti139": "H351 1.81, N141 2.10, N142 2.10, N144 2.10, N145 2.11, N119 2.13", "H351": "Ti139 1.81"}, "bader_charges_e": {"Ti138": 1.89, "Ti139": 1.93, "H351": -0.52}, "work_function_eV": 3.72, "dipole_e_Å": -1.24}, {"state": "the leaving gas", "is": "a molecule of SiC₄H₁₂O₃", "lengths_Å": {"H352–O232": 0.96}, "bonded_neighbours_Å": {"O232": "H352 0.96, Si218 1.64", "O235": "H236 0.96, Si218 1.64", "H352": "O232 0.96"}, "bader_charges_e": {"O232": -1.43, "O235": -1.43, "H352": 0.59}, "homo_lumo_gap_eV": {"r²SCAN+rVV10": 6.65}}], "vibrations_at_its_top": {"method": "r²SCAN+rVV10, harmonic, with imaginary wavenumbers written as negative", "moving_atoms": "C4H16NO6Si", "zero_point_energy_less_the_reactants_eV": 0.16, "wavenumbers_per_cm": [3762, 3084, 3083, 3075, 3053, 3020, 3007, 3001, 2991, 2983, 2910, 2749, 2698, 2409, 2063, 1556, 1494, 1487, 1480, 1464, 1429, 1394, 1377, 1372, 1335, 1324, 1305, 1292, 1267, 1248, 1227, 1224, 1221, 1117, 1110, 1082, 1073, 1063, 1038, 1035, 943, 903, 897, 891, 887, 875, 868, 836, 767, 753, 727, 713, 705, 674, 658, 539, 514, 496, 482, 476, 446, 427, 389, 382, 370, 346, 336, 321, 310, 297, 286, 272, 267, 251, 213, 199, 171, 153, 145, 141, 122, 78, 48, -272]}, "positions_Å": {"the saddle": "N118 5.34 2.67 10.25; Ti138 5.34 2.67 12.32; Ti139 8.07 4.04 12.52; N141 6.03 4.68 12.35; N143 4.66 0.67 12.33; N144 7.34 1.98 12.27; N152 3.34 3.33 12.28; Si218 6.39 3.33 15.49; C219 5.76 1.62 20.67; C220 6.64 1.68 19.42; C221 5.99 2.43 18.27; C222 6.87 2.43 17.03; H223 6.25 1.06 21.47; H224 5.55 2.62 21.05; H225 4.81 1.14 20.45; H226 6.88 0.67 19.09; H227 7.60 2.15 19.66; H228 5.03 1.97 18.03; H229 5.77 3.46 18.57; H230 7.84 2.91 17.27; H231 7.14 1.41 16.75; O232 7.70 3.36 14.53; O233 5.89 4.85 15.79; H234 5.02 5.03 15.22; O235 5.28 2.68 14.47; H236 4.91 1.86 14.93; H351 8.89 4.90 13.82; H352 8.38 4.11 14.62", "the surface after the step": "N118 5.35 2.67 10.23; N119 8.02 4.00 10.23; Ti138 5.35 2.67 12.21; Ti139 8.00 4.00 12.36; N141 6.01 4.67 12.30; N142 8.68 5.99 12.27; N143 4.68 0.69 12.31; N144 7.34 2.00 12.30; N145 10.01 3.35 12.32; N152 3.37 3.33 12.28; H351 7.85 3.99 14.16"}, "notes_on_the_results": {"doubts": ["The path's start lies 1.55 eV above the adsorbed complex. No path up to it was converged, so a higher saddle may lie there."]}}], "rates": {"about": "Rates are by transition-state theory, from each named method's energies on r²SCAN+rVV10's structures, with a value for each temperature. The spread is the range of the methods' logarithms. rev-vdW-DF2 and optB88-vdW are close kin, so their agreement shows little. Gases are ideal, with their translation, rigid rotation, symmetry number and spin. Calculated vibrations are r²SCAN+rVV10's harmonic ones, of the whole molecule and of the surface's light atoms that it engages. A small imaginary one counts as real, and any under 50 cm⁻¹ is raised to that. Every site is taken to cover 0.2 nm², to match the calculated one, to ignore its neighbours and to trap each molecule that strikes it while it's empty. Desorption follows from that by detailed balance. “At once” marks a constant over kT/h, about 10¹³ s⁻¹, where this theory fails and no spread is given. A reaction's rate is how fast an unreacted site is converted for good, if that were its only reaction. A layer's group that leaves as a molecule counts as lost only once it's in the gas. The rate includes the wait for a molecule, so it can't exceed the collisions, and methods that all reach that limit may still differ on the barrier. Tunnelling, other conformers and a weakly bound molecule's free gliding are left out, so the spread isn't the whole error. These are single steps on an ideal face, and not rates of growth.", "celsius": [150, 250, 350, 450], "gas_pressure_Pa": 10, "log10_collisions_with_a_site_per_second": [5.3, 5.2, 5.2, 5.1], "the_whole_molecule": {"vibrations": "calculated", "entropy_of_adsorption_J_per_mol_K_at_250_C_and_1_bar": -48, "desorption": {"log10_prefactor_per_second_at_250_C": 11.5, "log10_rate_constant_per_second": {"r²SCAN+rVV10": [12.2, 12.1, 12.0, 11.9], "rev-vdW-DF2": [12.0, 11.9, 11.9, 11.8], "optB88-vdW": [11.8, 11.7, 11.7, 11.6], "spread": [0.4, 0.4, 0.3, 0.3]}}, "log10_share_of_sites_taken_if_it_did_not_react": {"r²SCAN+rVV10": [-7.0, -6.9, -6.8, -6.8], "rev-vdW-DF2": [-6.8, -6.7, -6.7, -6.6], "optB88-vdW": [-6.5, -6.5, -6.5, -6.5], "spread": [0.5, 0.4, 0.3, 0.3]}}, "reactions": [{"equation": "C₄H₁₁O₃Si* + H₂ → Si(nBu)(OH)₃ + H*", "vibrations": "calculated", "over_its_transition_state_from_the_bound_molecule": {"log10_prefactor_per_second_at_250_C": 9.8, "arrhenius_activation_energy_eV_at_250_C": {"r²SCAN+rVV10": 2.9, "rev-vdW-DF2": 2.92, "optB88-vdW": 2.97}, "log10_rate_constant_per_second": {"r²SCAN+rVV10": [-24.7, -18.1, -13.6, -10.4], "rev-vdW-DF2": [-24.9, -18.3, -13.8, -10.5], "optB88-vdW": [-25.6, -18.8, -14.2, -10.9], "spread": [0.9, 0.7, 0.6, 0.5]}}, "log10_reverse_rate_constant_per_second": {"r²SCAN+rVV10": [9.6, 10.3, 10.7, 11.1], "rev-vdW-DF2": [9.1, 9.9, 10.4, 10.8], "optB88-vdW": [9.3, 10.1, 10.6, 10.9], "spread": [0.5, 0.4, 0.3, 0.3]}, "desorption_of_its_by_product": "at once", "log10_chance_that_a_colliding_molecule_reacts_before_it_leaves": {"r²SCAN+rVV10": [-37.0, -30.2, -25.6, -22.3], "rev-vdW-DF2": [-36.9, -30.2, -25.6, -22.3], "optB88-vdW": [-37.4, -30.6, -25.9, -22.6], "spread": [0.5, 0.4, 0.3, 0.3]}, "log10_rate_per_site_per_second": {"r²SCAN+rVV10": [-31.7, -25.0, -20.5, -17.2], "rev-vdW-DF2": [-31.7, -25.0, -20.5, -17.2], "optB88-vdW": [-32.1, -25.4, -20.8, -17.4], "spread": [0.4, 0.4, 0.3, 0.2]}}]}, "run_times": ["r²SCAN+rVV10 relaxation, with the learned potential PET-MAD choosing the steps, 5 runs (332 to 352 atoms): 203 to 1,227 s each on 32 vCPUs (AMD EPYC).", "r²SCAN+rVV10 single point, with a search for lower electronic states, 8 runs (332 to 352 atoms): 784 to 2,174 s each on 32 vCPUs (AMD EPYC, Intel Xeon).", "r²SCAN+rVV10 relaxation of a molecule in the DFT code, with the learned potential PET-MAD choosing the steps, 2 runs (2 to 20 atoms): 13 to 47 s each on 8 vCPUs (AMD EPYC).", "r²SCAN+rVV10 single point of a molecule in the DFT code, with a search for lower electronic states, 2 runs (2 to 20 atoms): 18 to 47 s each on 8 vCPUs (AMD EPYC).", "search for the step's paths with the learned potential PET-MAD and D3(BJ) (352 atoms): 23,975 s on 32 vCPUs (AMD EPYC).", "r²SCAN+rVV10 search for saddles and their ends in the DFT code, with the learned potential PET-MAD choosing the steps (352 atoms): 2,087 s on 32 vCPUs (AMD EPYC).", "anneals by molecular dynamics, and relaxations with a learned potential, and not DFT (332 atoms): 97 s on one shared H100.", "rev-vdW-DF2 single point of a molecule in the DFT code, with a search for lower electronic states, 2 runs (2 to 20 atoms): 10 to 88 s each on 8 vCPUs (AMD EPYC, Intel Xeon).", "optB88-vdW single point of a molecule in the DFT code, with a search for lower electronic states, 2 runs (2 to 20 atoms): 10 to 83 s each on 8 vCPUs (AMD EPYC, Intel Xeon).", "RPBE single point of a molecule in the DFT code, with a search for lower electronic states, 2 runs (2 to 20 atoms): 6 to 40 s each on 8 vCPUs (AMD EPYC, Intel Xeon).", "rev-vdW-DF2 single point, with a search for lower electronic states (350 atoms): 293 s on 32 vCPUs (AMD EPYC).", "optB88-vdW single point, with a search for lower electronic states (350 atoms): 430 s on 32 vCPUs (AMD EPYC).", "RPBE single point, with a search for lower electronic states (350 atoms): 490 s on 32 vCPUs (AMD EPYC).", "rev-vdW-DF2 single points on 4 structures in the DFT code, with a search for lower electronic states (352 atoms): 1,222 s on 32 vCPUs (AMD EPYC).", "optB88-vdW single points on 4 structures in the DFT code, with a search for lower electronic states (352 atoms): 4,819 s on 32 vCPUs (Intel Xeon).", "RPBE single points on 4 structures in the DFT code, with a search for lower electronic states (352 atoms): 1,738 s on 32 vCPUs (AMD EPYC).", "r²SCAN+rVV10 force constants by finite differences in the DFT code, 14 runs (332 to 352 atoms): 301 to 12,614 s each on 32 vCPUs (AMD EPYC, Intel Xeon).", "r²SCAN+rVV10 force constants by finite differences in the DFT code, 2 runs (2 to 20 atoms): 25 to 699 s each on 8 vCPUs (AMD EPYC)."]}